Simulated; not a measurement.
{"formula": "Mg2Pb", "space_group": "Fm-3m", "property": "sound speeds, the Debye temperature, and rough estimates of the thermal conductivity", "method": {"name": "Christoffel's equation for sound, starting from the crystal as relaxed in BLYP", "program": "dft", "run_in": "BLYP", "by_quantity": ["Debye temperature, longitudinal speed of sound, transverse speed of sound: BLYP, from the elastic constants"], "in_general": "The elastic constants, from strained cells in the ground state's own method, give the speeds and the Debye temperature. Cahill's model gives the conductivity of a glass, and Slack's formula a rough one for the crystal, with no scattering calculated and the anharmonicity guessed from Poisson's ratio. In our test on 51 measured crystals, with r²SCAN's elastic constants, Slack's was typically off by a factor of 2.6, either way. The ground state's own program gives the stresses. Our own scripts fit the elastic constants to them, and apply the published formulas."}, "structure": {"cell": {"a": 7.006}, "sites": [["Mg", "8c", 0.25, 0.25, 0.25], ["Pb", "4a", 0, 0, 0]], "relaxed_in": "BLYP", "starting_structure": "a measured one from the Crystallography Open Database"}, "values": {"longitudinal_sound_speed_of_a_polycrystal_in_km/s": 3.44, "shear_sound_speed_of_a_polycrystal_in_km/s": 2.08, "Debye_mean_of_the_sound_speeds_in_km/s": 2.29, "highest_sound_speed_in_any_direction_in_km/s": 3.55, "lowest_sound_speed_in_any_direction_in_km/s": 1.88, "acoustic_impedance_of_a_polycrystal_in_MRayl": 17.0, "Debye_temperature_from_the_elastic_constants_in_K": 223, "least_lattice_thermal_conductivity_at_300_K_by_Cahill's_model_in_W/(m_K)": 0.44, "lattice_thermal_conductivity_at_300_K_by_Slack's_formula_in_W/(m_K)": null}, "notes_on_the_results": {"notes": ["Sound, from the elastic constants by the DFT code's BLYP: in a polycrystal 3.44 km/s lengthwise and 2.08 in shear, from a bulk modulus of 29.9 GPa, a shear modulus of 21.3 GPa and a density of 4.94 g/cm³. Its acoustic impedance is 17.0 MRayl.", "The three waves' speeds in km/s are 3.28, 2.22 and 2.22 along a. Over all directions they range from 1.88 to 3.55.", "Debye temperature: 223 K, from a mean speed of 2.29 km/s, which is over the single crystal's directions and weights the slowest waves most.", "Cahill's model gives 0.44 W/(m K) at 300 K for the conductivity that its lattice would have as a glass, which is roughly the least that it could have.", "In BLYP it is a metal, whose electrons carry and scatter heat, so Slack's estimate is left out."]}, "run_times": {"this_calculation": ["BLYP relaxation in a fixed cell for the elastic constants, 2 runs (3 atoms, 15×15×15 k-mesh, 3 steps): 10 to 40 s each on 16 vCPUs (Intel Xeon)."]}}